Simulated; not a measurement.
{"formula": "CeNiPaS4", "space_group": "P-1", "property": "refractive index and optical absorption", "method": {"name": "r²SCAN by independent particles, moved to HSE06's gap, without excitons, local fields, phonons or spin–orbit coupling", "program": "dft"}, "notes": ["The remaining notes are on the crystal's structure and ground state.", "Few compounds of Pa have been made, so a missing competing phase is likelier than usual.", "r²SCAN leaves the 4f electron of trivalent Ce at the Fermi level, which can make an insulator a metal. A partly filled 4f shell has several states in r²SCAN, and a calculation can end in one that is up to 0.1 eV per atom above the lowest.", "The ground state's two gaps alone don't show whether spin–orbit coupling has inverted the bands.", "Beside the open 4f shell of trivalent Ce, Eu or Yb, the gap in r²SCAN usually opens at the 4f levels, and was 4 to 8 times too narrow in our tests on five oxides.", "r²SCAN can choose the wrong magnetic order, or give one to a crystal that really has none."], "caution": "Some of these results are doubtful; see the notes after them.", "values": {"refractive_index_at_589_nm": null, "onset_of_direct_absorption_at_1_per_μm_eV": null}, "structure": {"cell": {"a": 6.317, "b": 6.513, "c": 7.678, "alpha": 90.68, "beta": 106.82, "gamma": 99}, "sites": [["Ce", "2i", 0.2293, 0.2912, 0.0535], ["Ni", "2i", 0.2419, 0.7274, 0.3251], ["Pa", "2i", 0.2273, 0.3048, 0.555], ["S", "2i", 0.0318, 0.9819, 0.276], ["S", "2i", 0.0339, 0.5352, 0.7494], ["S", "2i", 0.4531, 0.7145, 0.606], ["S", "2i", 0.4559, 0.7308, 0.1375]], "relaxed_in": "r²SCAN", "starting_structure": "a calculated one from the Alexandria database"}, "ground_state": {"method": "r²SCAN", "program": "dft", "energy_above_hull_meV_per_atom": 47, "magnetic_order": "ferromagnetic", "kind_of_order_is_decided_in_this_method": false}, "notes_on_the_results": {"notes": ["The unshifted direct gap is under 0.15 eV. The dipoles grow as one over that gap, and a shift doesn't shrink them, so the absorption near the edge can be far too high. So none of the figures in these notes is given as a value.", "Optical spectrum by independent particles, in the DFT code with r²SCAN, without excitons, local fields, phonons or spin–orbit coupling. Every transition is moved up by 0.38 eV, which makes the least direct gap 0.46 eV, as in HSE06. The band gap in HSE06 is 0.35 eV, and without phonons nothing is absorbed between the two.", "The transition across r²SCAN's least direct gap, at Γ, is weak: its Kane energy 2|p|²/m is 0.08 eV, as a mean over polarisations. That is summed over the 2 transitions within about 0.03 eV of the lowest. The first one at that point whose mean Kane energy is 1 eV or more lies 2.59 eV higher.", "Averaged over polarisations, absorption reaches 1 per μm (10⁴ cm⁻¹) at 0.47 eV, which is 0.12 eV above the band gap of 0.35 eV, and 10 per μm at 1.01 eV. At 589 nm (2.10 eV) it is 39 per μm.", "The polarisations' onsets lie close together: their spread, from where one reaches 1 per μm to where all do, is 0.07 eV.", "Up to 7 eV, the mean ε₂, smoothed by 0.1 eV, has a peak of 12 at 1.8 eV.", "With the ions held, the mean permittivity is 17.73 in the static limit, for a long-wave index of 4.21 and a birefringence of 0.860. At 589 nm the mean refractive index is 3.09 (2.33 at 19° from b, 3.29 at 20° from c and 3.53 along a), with a birefringence of 1.203. That photon's energy lies above the direct gap, so the index there is the real part of a complex one, and can change fast with the wavelength. The mean index doesn't rise from 656 nm to 486, where it is 3.32 and 2.31, so it has no Abbe number.", "Sunlight (AM1.5G) offers 67.7 mA/cm² above the band gap of 0.35 eV, of which a film 500 nm thick on a mirror, with no reflection at its front, absorbs 66.6 by direct transitions. With only the radiative loss of a perfect absorber with that gap, the film's efficiency would be 7.3%.", "The shift exceeds the gap that it corrects, so the strength of the absorption near the edge is uncertain. In a magnet one shift for all transitions is crude, and those within an ion's own shell, which colour many such crystals, are missing. With Pa, spin–orbit coupling could lower the edge by anything from almost nothing to about 1.2 eV, and no value from this spectrum is corrected for that. If p, d or f levels of Pa form a band edge, spin–orbit coupling mixes them, which can brighten a weak or forbidden transition, though not one that parity forbids. r²SCAN misplaces the f levels of Ce and Pa, so the transitions from or to them are unreliable.", "The remaining notes are on the crystal's structure and ground state.", "The crystal's relaxation began in space group P2_1/m with 14 atoms in the primitive cell, and didn't keep that symmetry.", "The magnetic order is undecided, since the lowest states are too close to rank with confidence."], "on_the_method": {"known_error": "Our tests don't cover a spectrum that fails its checks."}}, "run_times": {"this_property": ["HSE06 single point with band energies, 3 runs (14 atoms, 24 k-points, spin-polarised): from 14 min to 76 min (both of those: bands at 6 k-points) on 16 vCPUs (Intel Xeon), summing to 1.8 h.", "PBEsol+U single point, with its SCF unconverged, 2 runs (14 atoms, 12 k-points, spin-polarised): 58 s to 5.5 min each on 4 vCPUs (AMD EPYC).", "PBEsol+U single point (14 atoms, 12 k-points, spin-polarised): 3.2 min on 16 vCPUs (Intel Xeon).", "PBEsol+U single point (14 atoms, 12 k-points, spin-polarised): 17 s on 4 vCPUs (AMD EPYC).", "PBEsol+U search for the lowest filling of the orbitals (14 atoms, 12 k-points, spin-polarised, light settings): 3.0 min on 4 vCPUs (AMD EPYC).", "r²SCAN single point with independent-particle optics, with its SCF unconverged, 4 runs (14 atoms, 320 k-points, spin-polarised): from 13 min to 29 min (both of those: 1 k-point for the optics, 76 empty bands) on 16 vCPUs (Intel Xeon), summing to 71 min.", "r²SCAN single point with independent-particle optics, 2 runs (14 atoms, 320 k-points, spin-polarised): 14 min (1 k-point for the optics, 76 empty bands) and 41 min (115 empty bands, k·p interpolation between the k-points) on 32 vCPUs (Intel Xeon).", "Together these used 78 vCPU-hours."]}}